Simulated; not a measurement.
{"material": "amorphous Ni₆₆B₁₅P₁₁Si₈", "family": "amorphous metals", "design": {"base": "Ni", "second": "Si", "second_percent": 8, "third": "B", "third_percent": 15, "fourth": "P", "fourth_percent": 11}, "nominal_atomic_percent": {"B": 15.0, "Ni": 66.0, "P": 11.0, "Si": 8.0}, "method": "One cell of this glass, which learned potentials quenched from the melt and DFT then relaxed. One cell's values scatter about the glass's. So fast a quench leaves more disorder than a real glass has, and the composition may really crystallise or unmix. VASP then calculated the cells in r²SCAN at one k-point, without spin. A cell counts as relaxed if no force is over 0.15 eV/Å. For the moduli, our DFT code relaxed the atoms of this cell further, to a tolerance of 0.01 eV/Å, in r²SCAN at one k-point, at VASP's volume and with spin treated as in VASP. No atom moved by more than 0.08 Å. Our DFT code then relaxed the atoms again under each of six strains, at ±1%. A cell gives no moduli if an atom then moves by over 0.15 Å. One k-point is coarse for a metal, so a finer mesh could move the moduli either way. The moduli are Voigt's averages, an upper bound. Neighbours are counted within the mean of their solid-angle shells (but within 0.4 Å of the sum of their covalent radii for a pair of B or P with B, Si, P or Ge), and their means are over the atoms. The mean bond length averages each kind of bond's median. The formation energy is from the elements' crystals and molecules, whose runs had their own cutoff and k-meshes, with no correction.", "check_against_measurements": {"summary": "Against measurements on amorphous metals, this method's mean error, and its root-mean-square error in a change, were: density 3% high and 9% (31 cases); Young's modulus 9% low and 17% (58 cases, and 2 with no value). Over amorphous materials of all sorts, they were 1% high and 2% for 50 bond lengths, and 1% high and 13% for 53 coordination numbers. No formation energy or thermal conductivity was compared. Magnetisations were compared almost only for alloys rich in Fe, Co and Ni. The spins start parallel, so a dilute alloy can keep a moment here and really be no ferromagnet, as Co₄₅Y₅₅ did, with 0.12 T. Moduli for which DFT relaxed the atoms under strain, as here, weren't compared with measurements. In those that were, a learned potential proposed how the atoms shift, which relaxes them less fully, and so gives stiffer values. So this record's method is probably further below measured moduli, on average, than that comparison shows.", "properties": {"density": {"bar": "missed, with an error in a change of 9%, against a bar of 5.5% and 80% for predicting no change", "least_change_taken_as_resolved": "10%"}, "Young's modulus": {"bar": "unchecked", "least_change_taken_as_resolved": "22%"}}}, "atoms_in_the_cell": {"B": 15, "Ni": 66, "P": 11, "Si": 8}, "density_g_per_cm3": 7.478, "youngs_modulus_gpa": 122.045, "mean_coordination": 11.2, "mean_bond_length_angstrom": 2.382, "formation_energy_ev_per_atom": -0.298, "bulk_modulus_gpa": 199.788, "shear_modulus_gpa": 43.644, "failures": [], "structure_from_the_learned_potential": {"cubic_cell_side_angstrom": 10.123, "positions_angstrom": {"B": [[1.488, 1.06, 3.902], [5.633, 8.753, 5.565], [2.357, 7.868, 2.321], [1.958, 1.35, 0.243], [3.24, 1.044, 7.512], [1.562, 0.917, 6.9], [5.081, 1.187, 8.207], [0.767, 9.991, 2.739], [7.049, 4.349, 9.648], [3.795, 9.084, 4.997], [8.226, 6.094, 7.268], [8.384, 0.541, 7.175], [2.184, 8.634, 9.447], [3.051, 5.821, 4.517], [4.84, 2.576, 0.661]], "Ni": [[7.067, 2.682, 0.732], [1.214, 3.311, 0.01], [3.251, 3.557, 1.602], [4.706, 10.1, 6.584], [6.466, 8.442, 3.777], [3.271, 4.53, 9.356], [9.276, 2.911, 1.78], [10.024, 1.255, 0.093], [2.826, 6.908, 8.805], [9.375, 1.057, 3.61], [10.12, 9.758, 6.875], [9.2, 7.552, 5.003], [1.143, 5.341, 5.071], [0.16, 5.798, 7.249], [5.118, 0.409, 4.225], [2.876, 9.692, 3.158], [2.784, 6.543, 6.425], [3.837, 9.66, 8.872], [8.157, 7.155, 2.533], [4.662, 7.079, 4.874], [1.612, 9.606, 0.988], [6.98, 8.727, 0.882], [2.142, 3.122, 4.017], [8.867, 9.564, 9.07], [3.695, 8.252, 0.818], [5.508, 3.219, 8.892], [5.136, 6.369, 9.645], [2.384, 7.694, 4.353], [8.56, 3.973, 7.473], [8.188, 2.134, 5.787], [4.448, 4.954, 3.363], [2.482, 9.093, 6.718], [1.971, 5.78, 2.802], [2.151, 2.852, 7.171], [5.535, 4.488, 1.002], [9.706, 3.577, 4.12], [8.79, 5.555, 9.224], [0.553, 7.902, 8.526], [6.251, 3.641, 4.757], [7.113, 0.549, 2.524], [4.612, 2.394, 6.641], [1.454, 7.133, 0.624], [1.567, 0.285, 8.753], [6.497, 5.251, 7.838], [8.253, 5.228, 5.381], [5.707, 0.733, 10.066], [3.7, 1.014, 1.326], [0.414, 7.855, 2.732], [7.56, 9.734, 5.562], [0.567, 1.73, 5.494], [0.735, 9.453, 4.654], [9.923, 1.91, 7.818], [9.247, 9.574, 1.589], [7.675, 4.64, 2.721], [4.889, 7.692, 7.408], [2.932, 0.993, 5.295], [5.573, 6.93, 2.066], [3.825, 4.468, 5.718], [5.45, 2.472, 2.622], [1.376, 1.702, 2.07], [7.343, 7.428, 8.854], [7.519, 1.742, 8.444], [6.895, 7.177, 6.067], [9.875, 5.417, 1.268], [3.403, 2.073, 9.266], [6.574, 9.657, 7.882]], "P": [[6.601, 3.24, 6.872], [5.493, 8.485, 9.443], [1.07, 3.858, 2.223], [4.264, 5.49, 7.659], [0.233, 3.715, 6.273], [8.564, 9.156, 3.636], [7.686, 2.531, 3.425], [7.885, 0.712, 0.411], [4.246, 2.64, 4.409], [1.126, 5.455, 9.294], [0.91, 7.664, 6.223]], "Si": [[5.103, 9.471, 2.194], [8.481, 8.323, 7.181], [7.262, 6.067, 0.755], [9.033, 3.262, 9.631], [9.289, 7.636, 0.381], [9.654, 5.784, 3.53], [3.658, 5.889, 1.245], [6.474, 6.021, 4.063]]}}, "structure_relaxed_by_dft": {"cubic_cell_side_angstrom": 10.072, "positions_angstrom": {"B": [[1.509, 1.047, 3.876], [5.645, 8.723, 5.554], [2.342, 7.847, 2.325], [1.928, 1.371, 0.248], [3.224, 1.045, 7.467], [1.546, 0.877, 6.859], [5.031, 1.2, 8.174], [0.77, 9.933, 2.721], [7.054, 4.275, 9.554], [3.813, 9.02, 4.968], [8.209, 6.092, 7.223], [8.364, 0.565, 7.12], [2.103, 8.583, 9.39], [3.028, 5.716, 4.537], [4.773, 2.581, 0.608]], "Ni": [[7.051, 2.654, 0.687], [1.207, 3.332, 0.044], [3.227, 3.528, 1.673], [4.667, 10.005, 6.594], [6.408, 8.397, 3.752], [3.302, 4.507, 9.431], [9.215, 2.943, 1.785], [9.957, 1.318, 0.143], [2.822, 6.846, 8.833], [9.319, 1.026, 3.573], [10.063, 9.678, 6.768], [9.136, 7.538, 4.991], [1.068, 5.375, 5.026], [0.172, 5.7, 7.194], [5.144, 0.429, 4.272], [2.92, 9.639, 3.162], [2.783, 6.425, 6.442], [3.762, 9.613, 8.836], [8.107, 7.103, 2.502], [4.633, 7.029, 4.929], [1.669, 9.594, 1.011], [6.938, 8.637, 0.914], [2.087, 3.161, 4.1], [8.868, 9.574, 8.983], [3.691, 8.222, 0.853], [5.437, 3.251, 8.77], [5.136, 6.393, 9.635], [2.399, 7.622, 4.359], [8.504, 3.944, 7.456], [8.156, 2.133, 5.758], [4.432, 4.938, 3.359], [2.449, 9.01, 6.711], [1.98, 5.762, 2.78], [2.187, 2.811, 7.044], [5.502, 4.441, 0.962], [9.622, 3.547, 4.099], [8.794, 5.567, 9.158], [0.494, 7.788, 8.446], [6.209, 3.579, 4.66], [7.082, 0.527, 2.482], [4.643, 2.314, 6.526], [1.404, 7.13, 0.641], [1.476, 0.278, 8.718], [6.475, 5.272, 7.835], [8.201, 5.188, 5.365], [5.667, 0.722, 10.021], [3.663, 1.024, 1.311], [0.411, 7.798, 2.74], [7.558, 9.7, 5.489], [0.547, 1.692, 5.458], [0.807, 9.389, 4.626], [9.865, 1.884, 7.772], [9.224, 9.524, 1.541], [7.572, 4.617, 2.669], [4.857, 7.668, 7.413], [2.932, 0.973, 5.269], [5.574, 6.847, 2.066], [3.972, 4.443, 5.73], [5.425, 2.394, 2.551], [1.359, 1.726, 2.09], [7.346, 7.446, 8.85], [7.394, 1.79, 8.308], [6.836, 7.128, 6.065], [9.826, 5.412, 1.258], [3.355, 2.079, 9.21], [6.56, 9.62, 7.814]], "P": [[6.547, 3.322, 6.77], [5.467, 8.495, 9.407], [1.06, 3.865, 2.248], [4.259, 5.45, 7.714], [0.217, 3.681, 6.216], [8.511, 9.075, 3.556], [7.639, 2.491, 3.38], [7.823, 0.669, 0.372], [4.179, 2.646, 4.28], [1.134, 5.437, 9.246], [0.923, 7.554, 6.151]], "Si": [[5.073, 9.466, 2.206], [8.41, 8.303, 7.13], [7.222, 6.012, 0.717], [9.002, 3.263, 9.583], [9.223, 7.606, 0.365], [9.548, 5.738, 3.498], [3.653, 5.885, 1.256], [6.43, 5.983, 4.071]]}}, "run_times": ["tight r²SCAN relaxation in our DFT code, 6 runs (100 atoms): 18 to 45 s each on 16 vCPUs (AMD EPYC, Intel Xeon).", "r²SCAN relaxations in our DFT code at a strain of each sign, 18 runs (100 atoms): 33 to 293 s each on 16 vCPUs (AMD EPYC, Intel Xeon)."]}